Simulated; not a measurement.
{"formula": "Ba4InGa", "space_group": "P4/mmm", "property": "plasma frequency and Fermi velocity", "method": {"name": "r²SCAN+rVV10", "program": "The DFT code and BoltzTraP2 26.3.1", "known_error": "In our tests on 28 metals, its plasma frequencies missed the measured ones by 13% in the median and were mostly too high, most of all in the magnets Fe and FeSn, at 1.7 and 2.6 times the measured."}, "notes": ["BoltzTraP2 interpolated the bands from 276 irreducible k-points. The sums over the Fermi surface are at 300 K, without spin–orbit coupling. The plasma frequency is Drude's, unscreened. All electrons are taken to have one mean free path λ, which isn't calculated. Correlations that make electrons heavier are left out.", "These are the figures of the magnetic order that is given, and can change much with that order."], "caution": "The crystal's structure or ground state is in some doubt; see the notes after the results.", "structure": {"cell": {"a": 4.198, "c": 15.289}, "sites": [["Ba", "2g", 0, 0, 0.3808], ["Ba", "2h", 0.5, 0.5, 0.1329], ["In", "1a", 0, 0, 0], ["Ga", "1d", 0.5, 0.5, 0.5]], "relaxed_in": "r²SCAN+rVV10", "starting_structure": "a calculated one from the Alexandria database"}, "values": {"plasma_frequency_eV": 2.65, "rms_fermi_velocity_1e5_m_per_s": 4.5, "resistivity_times_mean_free_path_1e-16_ohm_m2": 33.7, "lowest_plasma_frequency_eV": 1.6, "highest_plasma_frequency_eV": 3.04, "resistivity_times_mean_free_path_along_best_axis_1e-16_ohm_m2": 25.2, "resistivity_times_mean_free_path_along_worst_axis_1e-16_ohm_m2": 103}, "ground_state": {"method": "r²SCAN+rVV10", "program": "dft", "energy_above_hull_meV_per_atom": 45, "magnetic_order": "antiferromagnetic"}, "notes_on_the_results": {"notes": ["The plasma frequency is 3.04 eV in the ab plane and 1.60 along c, with a root mean square of 2.65. On their own k-mesh, these sums have 0.60 states per eV and atom at the Fermi level.", "The resistivity times λ is 25.2 × 10⁻¹⁶ Ω m² in the ab plane and 103 along c, with a harmonic mean of 33.7.", "The remaining notes are on the crystal's structure and ground state.", "DFT often gives a metal weak moments that the real one lacks, so this one's may not be real."]}, "run_times": {"this_property": ["r²SCAN+rVV10 single point with band energies, 7 runs (12 atoms, 196 k-points, spin-polarised): from 24 s (bands at 24 k-points) to 98 s (bands at 320 k-points) on 16 vCPUs (AMD EPYC), summing to 6.6 min.", "BoltzTraP2, band interpolation and Boltzmann transport, 4 runs (12 atoms, 24 bands): from 3 s (24 irreducible k-points) to 7 s (276 irreducible k-points) on 4 vCPUs (AMD EPYC), summing to 19 s.", "Together these used 1.8 vCPU-hours."]}}